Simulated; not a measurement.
{"formula": "Er", "space_group": "P6_3/mmc", "property": "relaxed structure and ground state", "method": {"name": "r²SCAN", "program": "our DFT code", "in_general": "The crystal is relaxed with density functional theory in our DFT code, a plane-wave PAW code, using r²SCAN, a meta-GGA functional, with spin. DFT starts from a learned potential's guess (PET-MAD or PET-OMat) where that lies near the starting structure, and from the starting structure too where the guess goes far. A few collinear magnetic orders are tried wherever a moment survives, and the relaxation keeps the starting symmetry unless such an order lowers it. All this is at 0 K, for perfectly ordered crystals, without zero-point energy, spin–orbit coupling, a Hubbard U or long-range dispersion forces.", "caveats": ["The steps are smaller in alloys. The energy above competing phases mostly cancels these steps. A frozen 4f shell overstates the lanthanides' contraction. In our r²SCAN tests against measured cells, insulators' volumes were typically 2% too large with Pr or Nd and 1 to 2% too small with Dy to Tm, against 0.5% too large with Y, La or Lu.", "Our PAW files hold the 4f electrons of Er in the core, as those of a trivalent ion, so its 4f moments and levels are left out unless a method treats that shell by name."]}, "notes": ["Er is calculated as trivalent, with its 4f electrons held in the core, so their moment and levels are left out. Its PAW file is pslibrary's, regenerated by Quantum ESPRESSO 7.5's atomic code with an added f projector that was set by agreement with VASP."], "caution": "Some of these results are doubtful; see the notes after them.", "structure": {"cell": {"a": 3.551, "c": 5.689}, "sites": [["Er", "2c", "1/3", "2/3", 0.25]], "relaxed_in": "r²SCAN", "starting_structure": "a measured one from the Crystallography Open Database", "before_relaxation": {"space_group": "P6_3/mmc", "cell": {"a": 3.559, "c": 5.587}, "sites": [["Er", "2c", "1/3", "2/3", 0.25]]}}, "values": {"volume_Å3_per_atom": 31.06, "density_g_per_cm3": 8.94, "formation_energy_eV_per_atom": 0.0, "band_gap_eV": 0.0, "magnetic_order_without_4f_moments": "ferromagnetic", "net_spin_moment_without_4f_moments_μB_per_formula_unit": 0.59, "largest_atomic_spin_moment_without_4f_moments_μB": 0.34}, "measured": ["Measured at an unlisted temperature: a = 3.559 Å and c = 5.587 Å (Spedding et al., Acta Crystallographica, 1956; COD 9010995). The relaxed volume is 1.4% larger."], "notes_on_the_results": {"notes": ["Relaxed Er: space group P6_3/mmc, 2 atoms in the primitive cell, 31.06 Å³ per atom, 8.94 g/cm³", "Neighbours: Er has 12 Er (6 at 3.51 and 6 at 3.55 Å) [anticuboctahedron].", "Formation energy: 0.000 eV per atom, from hcp Er (space group P6_3/mmc, with weak ferromagnetic 5d moments in r²SCAN; another order or stacking of that metal may lie slightly lower).", "Holding 4f in the core leaves false steps in formation energy. Beyond La's own error against measurement, our sesquioxides in plain r²SCAN are bound too weakly by 0.4 eV for each Pr, 0.25 for Nd and 0.1 for Sm, and too strongly for Dy, Ho and Tm. The steps are smaller in alloys. The energy above competing phases mostly cancels these steps. A frozen 4f shell overstates the lanthanides' contraction. In our r²SCAN tests against measured cells, insulators' volumes were typically 2% too large with Pr or Nd and 1 to 2% too small with Dy to Tm, against 0.5% too large with Y, La or Lu.", "Magnetism: ferromagnetic, with a net moment of 0.59 μB per formula unit (μ₀M = 0.222 T). The moments within atomic spheres, whose radii are about 0.4 of each atom's shortest bond and so grow with it, are Er 0.34 μB. Er's 4f moment is left out, since its 4f electrons are held in the core.", "This is the lowest state found from seven collinear starts. On the structure relaxed from parallel spins, rougher runs with fewer k-points give the states these energies in meV per Er, by the share of Er–Er pairs that are opposed: parallel, 0; half at 3.51 Å (0.2 μB on Er), +7.4; no moments, +28. With each relaxed and with the full k-points, the best other state lies 6.1 meV per Er higher.", "Band gap (r²SCAN): none, so it is a metal. The density of states at the Fermi level, averaged over about 0.1 eV, is 0.85 per eV per atom. Its spin polarisation is 3%, in favour of the minority spin."], "on_the_method": {"caveats": ["Holding 4f in the core leaves false steps in formation energy. Beyond La's own error against measurement, our sesquioxides in plain r²SCAN are bound too weakly by 0.4 eV for each Pr, 0.25 for Nd and 0.1 for Sm, and too strongly for Dy, Ho and Tm."]}}, "run_times": {"this_calculation": ["Our DFT code, r²SCAN single point (2 atoms, 196 k-points, spin-polarised): 2 s on 4 vCPUs (AMD EPYC).", "Our DFT code, r²SCAN single point, 13 runs: from 3 s (2 atoms, 1,152 k-points, light settings) to 87 s (4 atoms, 576 k-points, spin-polarised, light settings) on 16 vCPUs (Intel Xeon), summing to 8.4 min.", "Our DFT code, r²SCAN relaxation, 6 runs (spin-polarised): from 13 s (4 atoms, 432 k-points, 4 steps) to 66 s (2 atoms, 4,332 k-points, 3 steps) on 16 vCPUs (Intel Xeon), summing to 3.5 min.", "Our DFT code, r²SCAN single point with band energies (2 atoms, 4,332 k-points, bands at 300 k-points, spin-polarised): 29 s on 16 vCPUs (Intel Xeon).", "Together these used 3.3 vCPU-hours."]}}